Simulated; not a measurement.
{"formula": "La2OSeF2", "space_group": "P6_3/m", "property": "effective masses", "method": {"name": "r²SCAN without spin–orbit coupling or phonons, as the bare bands' conductivity masses, averaged over each edge's carriers at 300 K", "program": "The DFT code and BoltzTraP2 26.3.1", "known_error": "In our tests against HSE06 with spin–orbit coupling, r²SCAN's mean masses were 8% off for the electrons of 12 semiconductors and 13% off for the holes of nine, which were mostly too light."}, "notes": ["A carrier's mass is the harmonic mean over directions.", "The distance to the next band is the least at one k-point, among the states within 0.1 eV of the edge.", "The remaining notes are on the crystal's structure and ground state.", "The gap in r²SCAN is typically 20 to 30% too narrow, by our tests."], "structure": {"cell": {"a": 14.088, "c": 3.992}, "sites": [["La", "6h", 0.0536, 0.2894, 0.25], ["La", "6h", 0.1195, 0.6035, 0.25], ["O", "6h", 0.4286, 0.0156, 0.25], ["Se", "6h", 0.4852, 0.282, 0.25], ["F", "6h", 0.068, 0.752, 0.25], ["F", "6h", 0.2114, 0.1098, 0.25]], "relaxed_in": "r²SCAN", "starting_structure": "a calculated one from the Open Quantum Materials Database"}, "values": {"electron_mass_mₑ": 0.94, "electron_masses_by_direction_mₑ": {"in the ab plane": 2.1, "along c": 0.44}, "electron_density_of_states_mass_mₑ": 1.1, "effective_density_of_conduction_states_at_300_K_per_cm3": 2.9e+19, "conduction_bottom_at": "Γ", "distance_to_the_next_conduction_band_eV": 0.11, "hole_mass_mₑ": 2.1, "hole_masses_by_direction_mₑ": {"in the ab plane": 6.8, "along c": 0.86}, "hole_density_of_states_mass_mₑ": 2.4, "effective_density_of_valence_states_at_300_K_per_cm3": 9.6e+19, "valence_top_at": "Γ", "distance_to_the_next_valence_band_eV": 0.0}, "ground_state": {"method": "r²SCAN", "program": "dft", "energy_above_hull_meV_per_atom": 0, "magnetic_order": "none"}, "run_times": {"this_property": ["r²SCAN single point with band energies, 6 runs (36 atoms, 24 k-points): from 9 s (bands at 5 k-points) to 4.7 min (bands at 320 k-points) on 16 vCPUs, summing to 8.4 min.", "BoltzTraP2, band interpolation and Boltzmann transport (36 atoms, 19 bands, 156 irreducible k-points): 17 s on 4 vCPUs (AMD EPYC).", "Together these used 2.3 vCPU-hours."]}}